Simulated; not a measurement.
{"material": "amorphous Si₅₄Al₂₃La₁₈B₅ oxide", "nominal_atomic_percent": {"Al": 8.3, "B": 1.81, "La": 6.5, "O": 63.9, "Si": 19.49}, "how_its_cells_were_made": "The learned potential PET-MAD-S 1.6 cooled 6 melts of about 98 atoms (starting temperature 4100 to 4500 K) at 110 to 120 K/ps, with its pressure corrected to DFT's, to 45% of their starting temperature, and then to 300 K in a few ps. VASP, in r²SCAN+rVV10 without spin, then relaxed each glass's atoms and volume at 0 K. Springs kept the hot anions from pairing. So fast a quench leaves more disorder than a real glass has, and the composition may really crystallise or unmix.", "cell": "Number 4 of 6. One cell's values scatter about the glass's.", "atoms_in_the_cell": {"Al": 8, "B": 2, "La": 6, "O": 62, "Si": 19}, "structure": {"method": "A learned potential's quench, last relaxed in r²SCAN+rVV10 by our DFT code.", "cubic_cell_side_angstrom": 11.247, "positions_angstrom": {"Al": [[6.85, 5.84, 2.4], [5.94, 1.61, 10.26], [2.4, 5.08, 3.46], [4.8, 7.25, 8.34], [3.11, 9.26, 1.44], [9.34, 10.04, 1.05], [0.06, 6.79, 5.09], [4.17, 10.36, 7.92]], "B": [[6.61, 3.6, 5.42], [8.4, 2.51, 9.23]], "La": [[2.16, 4.32, 6.63], [9.07, 5.15, 0.4], [2.74, 10.7, 4.35], [6.0, 10.5, 1.49], [8.41, 8.48, 4.16], [7.42, 0.39, 6.57]], "O": [[9.48, 3.63, 4.13], [9.88, 1.1, 3.72], [1.6, 4.99, 1.95], [10.9, 7.94, 3.82], [5.29, 7.47, 6.67], [2.47, 4.28, 9.33], [2.88, 3.57, 4.3], [2.16, 6.36, 10.95], [10.01, 8.08, 8.4], [6.21, 7.1, 3.4], [6.51, 9.49, 5.33], [0.71, 10.87, 10.28], [8.55, 5.83, 2.96], [4.89, 2.61, 2.84], [9.49, 2.85, 1.7], [5.8, 10.99, 8.08], [2.77, 10.77, 8.75], [8.24, 7.08, 9.97], [5.88, 11.09, 10.47], [9.18, 2.9, 8.2], [3.85, 6.01, 3.22], [4.64, 2.62, 9.81], [9.94, 1.21, 6.38], [4.24, 8.43, 4.34], [1.26, 8.66, 8.92], [7.46, 2.01, 3.08], [7.19, 2.48, 5.87], [1.36, 5.71, 4.72], [9.17, 10.38, 5.25], [4.49, 8.18, 1.72], [6.27, 1.81, 0.76], [6.75, 4.21, 1.84], [11.1, 1.84, 11.2], [3.25, 6.5, 8.38], [5.74, 6.5, 9.59], [2.71, 9.34, 11.03], [6.43, 8.81, 10.81], [0.06, 1.49, 8.58], [0.12, 3.47, 6.76], [7.73, 9.47, 8.76], [4.06, 1.23, 4.88], [6.97, 6.51, 0.79], [0.74, 6.15, 8.66], [8.79, 2.86, 10.56], [8.9, 0.46, 0.66], [10.76, 9.73, 1.96], [4.01, 9.82, 6.29], [4.87, 8.97, 8.86], [8.02, 9.51, 2.15], [2.2, 1.85, 10.14], [0.22, 7.21, 1.35], [3.84, 10.68, 2.19], [0.51, 7.65, 6.52], [3.09, 2.52, 7.62], [7.28, 1.81, 9.09], [0.6, 11.1, 4.98], [9.66, 6.11, 5.27], [7.32, 4.76, 5.04], [5.24, 3.69, 5.23], [9.46, 9.22, 10.79], [1.89, 8.84, 2.63], [11.12, 5.08, 11.22]], "Si": [[4.62, 7.39, 3.13], [1.02, 5.88, 0.78], [10.33, 0.26, 5.07], [9.58, 1.86, 0.4], [1.9, 9.88, 9.77], [9.06, 2.37, 3.22], [8.8, 5.06, 4.43], [5.11, 8.74, 5.7], [10.52, 2.33, 7.44], [0.31, 7.66, 8.1], [6.71, 7.21, 10.63], [0.33, 8.45, 2.43], [8.91, 8.53, 9.49], [2.18, 5.87, 9.42], [6.21, 9.86, 9.41], [0.74, 1.21, 10.01], [3.17, 2.76, 9.2], [4.26, 2.71, 4.35], [6.31, 2.7, 2.1]]}}, "density": {"method": "The volume that VASP's r²SCAN+rVV10 gave after the learned potential's quench.", "known_error": "It was 4% from the measured density (root mean square) in 45 oxide glasses and dense films.", "g_per_cm3": 3.03}, "thermal_conductivity": {"method": "Calculated by the harmonic theory of Allen and Feldman, in r²SCAN+rVV10 without spin, by our plane-wave PAW DFT code. That relaxed the cell's atoms again at its volume, to 0.003 eV/Å, and found its force constants by perturbation theory, at 500 eV and Γ. They were interpolated to 4×4×4 wavevectors, with the long-ranged forces of the Born charges. A mode's diffusivity sums its couplings to the others by the heat flux, and we gave that sum's delta function a Gaussian's standard deviation of 1.4 meV, which is four spacings of the lower half of the modes. The modes have Bose–Einstein statistics, and the structure is frozen at every temperature. Anharmonicity, the long free paths of sound waves, any electrons' heat and a film's interfaces are left out.", "known_error": "It usually reads low, and it failed its check on films. For about 55 bulk oxide glasses at room temperature, it gave a median 0.8 of the measured value, and 0.65 to 1.1 for eight in ten. About a quarter of those were measured as diffusivities, which we multiplied by our own heat capacities. For 19 oxide and nitride films the median was 0.8 too, but that range was 0.5 to 1.6, and it predicted the changes between one laboratory's films no better than assuming none. In–Zn and In–Ga–Zn oxides read 0.45 to 0.75, and no oxide of Hf or Zr could be checked. Other temperatures are nearly unchecked, and the cold values can be much lower still, as Si₃N₄'s was at 100 K.", "cautions": ["Some of these results are doubtful; see the notes after them."], "at_300_k_w_per_m_k": 0.719, "along_x_y_and_z_at_300_k_w_per_m_k": [0.775, 0.601, 0.782], "by_temperature_w_per_m_k": {"100 K": 0.378, "150 K": 0.508, "200 K": 0.601, "250 K": 0.669, "300 K": 0.719, "400 K": 0.788, "500 K": 0.831, "600 K": 0.859}, "notes_on_the_results": {"cautions": ["In this cell, some interpolated modes away from Γ are imaginary, and are left out."]}}, "dielectric_response": {"method": "Perturbation theory in r²SCAN+rVV10 by our DFT code, on a shifted 2×2×2 mesh, with the ions' part from the harmonic modes at Γ. One soft mode can dominate that part in a cell.", "known_error": "These weren't themselves checked against measurements. In 356 oxide cells both constants were a median 2% above those of a method in VASP, whose static constant erred by about 25% against measured oxides. That one was 1.6 to 1.8 times too high for five of nine films with much La or Zr, and only 0.4 to 0.6 of the four highest measured constants, those of Nb₂O₅, SrTa₂O₆, LaLuO₃ and a bismuth borate.", "electronic_dielectric_constant": 2.51, "static_dielectric_constant": 7.05, "mean_born_charges_e": {"Al": 2.69, "B": 2.29, "La": 3.81, "O": -1.77, "Si": 3.19}}, "run_times": ["r²SCAN+rVV10 relaxation, perturbation theory with a field and Allen–Feldman sums in our DFT code (97 atoms): 445 s on 16 vCPUs (AMD EPYC)."]}